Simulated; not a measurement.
{"formula": "NaFeCl5", "space_group": "C2/c", "property": "magnetic ground state among collinear orders", "method": {"name": "r²SCAN+U+rVV10 (U = 2.5 eV on Fe)", "program": "dft", "known_error": "On oxides and halides with a U in our tests, it told rightly whether a magnet has a net moment or is an antiferromagnet in 158 of 184, missed measured ordered moments by 0.3 μB on average, and gave an order to 10 of 11 that really have none. Its competing phases and elements may have used any of our builds. Put on one zero, their energies agreed within 0.13 meV per atom in nine of ten, but about one magnetic run in fifty ended in another state."}, "notes": ["The moments are spins alone, and a site's is that within a sphere whose radius is about 0.4 of its atom's shortest bond.", "In our tests on five chlorides and bromides, the gap in r²SCAN with a U was up to 1.5 eV too narrow."], "caution": "Some of these results are doubtful; see the notes after them.", "structure": {"cell": {"a": 7.442, "b": 10.237, "c": 9.046, "beta": 108.98}, "sites": [["Na", "4e", 0, 0.3774, 0.25], ["Fe", "4a", 0, 0, 0], ["Cl", "4e", 0, 0.1011, 0.25], ["Cl", "8f", 0.1191, 0.1881, 0.6185], ["Cl", "8f", 0.1999, 0.426, 0.9568]], "relaxed_in": "r²SCAN+U+rVV10 (U = 2.5 eV on Fe)", "starting_structure": "a calculated one from the Alexandria database"}, "values": {"magnetic_order": "antiferromagnetic", "kind_of_order_is_decided_in_this_method": true, "net_moment_μB_per_formula_unit": 0.0, "site_moments_μB": {"Fe": [3.63, -3.63]}, "list_of_orders": [{"order": "the ground state's order (spins opposed in all of the Fe–Fe pairs at 4.50 Å and all at 6.31 Å)", "energy_meV_per_magnetic_atom": -28}, {"order": "spins opposed in all of the Fe–Fe pairs at 4.50 Å and half at 6.31 Å", "energy_meV_per_magnetic_atom": -26}, {"order": "spins opposed in all of the Fe–Fe pairs at 4.50 Å and none at 6.31 Å", "energy_meV_per_magnetic_atom": -24}, {"order": "spins opposed in half of the Fe–Fe pairs at 4.50 Å and all at 6.31 Å", "energy_meV_per_magnetic_atom": -17.2}, {"order": "parallel spins", "energy_meV_per_magnetic_atom": 0}]}, "ground_state": {"method": "r²SCAN+U+rVV10", "program": "dft", "energy_above_hull_meV_per_atom": 125}, "notes_on_the_results": {"notes": ["By their coarse meshes of k-points, the list's energies can be several meV off.", "Spins are opposed in all of the Fe–Fe pairs at 4.52 Å and in all at 6.33 Å. The spins form alternating (1 0 −1) layers, 3.3 Å apart.", "This is the lowest state found from nine collinear starts. The list's distances and energies, per Fe, are from rougher runs with fewer k-points, on the structure relaxed from parallel spins. With the two compared states relaxed and with the full k-points, this state lies 33 meV per Fe below parallel spins. The list leaves out further states, from −12.2 up. In the list, the state at 0 is a metal.", "The electrons with a U may settle in several states, and this is the lowest that a search found in this cell."]}}